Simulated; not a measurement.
{"formula": "CsLiNpO3", "space_group": "Cmcm", "property": "refractive index and optical absorption", "method": {"name": "r²SCAN by independent particles, moved to HSE06's gap, without excitons, local fields, phonons or spin–orbit coupling", "program": "dft", "known_error": "We have no test on magnets, and in our tests on 54 other crystals with direct gaps over 1.2 eV, it missed the refractive index measured below the gap by 3% on average."}, "notes": ["Spin–orbit coupling, which is left out, splits a partly filled f shell, and may change the gap and this spectrum markedly.", "The onsets share the error of HSE06's gap. We have no test on such magnets, and in our tests on four magnetic dioxides of actinides HSE06 missed the measured gap by 0.3 eV on average.", "Coordinates of k are in the reciprocal axes of the conventional cell.", "The remaining notes are on the crystal's structure and ground state.", "A partly filled 5f shell has several states in r²SCAN, and a calculation can end in one that is up to 0.1 eV per atom above the lowest, with another gap and another ranking of the magnetic orders.", "The ground state's moments on neptunium are the spins alone, without the orbital moments that spin–orbit coupling brings. The real moments on neptunium, and their order, may be quite different, or they may vanish.", "r²SCAN puts the filled 5f levels of neptunium too high and the empty ones too low, so the real gap may be much wider than r²SCAN's, as it was by 1.5 to 2 eV in our tests of three dioxides.", "With spin–orbit coupling a gap in r²SCAN is usually too narrow, so it needn't be nearer the real one than the gap without.", "r²SCAN can choose the wrong magnetic order, or give one to a crystal that really has none."], "caution": "Some of these results are doubtful; see the notes after them.", "structure": {"cell": {"a": 3.567, "b": 13.065, "c": 8.985}, "sites": [["Cs", "4c", 0, 0.266, 0.25], ["Li", "4c", 0, 0.5451, 0.25], ["Np", "4a", 0, 0, 0], ["O", "4c", 0, 0.972, 0.25], ["O", "8f", 0, 0.4, 0.5525]], "relaxed_in": "r²SCAN", "starting_structure": "a calculated one from the Alexandria database"}, "values": {"refractive_index_at_long_wavelengths": 1.93, "electronic_permittivity": 3.74, "refractive_index_at_589_nm": 2.02, "refractive_index_at_589_nm_by_polarisation": {"along a": 2.23, "along b": 1.83, "along c": 1.97}, "birefringence_at_long_wavelengths": 0.284, "birefringence_at_589_nm": 0.405, "abbe_number": 10, "onset_of_direct_absorption_at_1_per_μm_eV": 2.97, "onset_above_band_gap_eV": 0.04, "onset_of_direct_absorption_at_10_per_μm_eV": 3.07, "direct_absorption_at_589_nm_per_μm": 0, "efficiency_of_an_ideal_solar_cell_0.5_μm_thick_by_direct_absorption_percent": 5.0}, "ground_state": {"method": "r²SCAN", "program": "dft", "energy_above_hull_meV_per_atom": 0, "magnetic_order": "ferromagnetic", "kind_of_order_is_decided_in_this_method": false}, "notes_on_the_results": {"notes": ["Every transition is moved up by 1.74 eV, which makes the least direct gap 2.93 eV, as in HSE06. That is also its band gap.", "The transition across r²SCAN's least direct gap, at a point near k = (0.39, 0.33, 0), is forbidden or nearly so: its Kane energy 2|p|²/m is under 0.01 eV. No transition at that point up to 3.0 eV higher has a mean Kane energy of 1 eV.", "Some polarisation reaches 1 per μm at 2.96 eV, and at 3.24 eV all of them do, a spread of 0.28 eV. By axis, it is first reached at 2.96 eV along a, 3.24 eV along b and 2.96 eV along c.", "Up to 10 eV, the mean ε₂, smoothed by 0.1 eV, has peaks of 3.0 at 3.2 eV and 3.6 at 8.4 eV.", "Sunlight (AM1.5G) offers 2.3 mA/cm² above the band gap of 2.93 eV, of which a film 500 nm thick on a mirror, with no reflection at its front, absorbs 2.1. With only the radiative loss of a perfect absorber with that gap, a film's efficiency would be 5.0%. That is as uncertain as the absorption near the edge.", "The shift exceeds the gap that it corrects, so the strength of the absorption near the edge is uncertain. Where that absorption is strong, the index is uncertain too, even at long wavelengths. In a magnet one shift for all transitions is crude, and those within an ion's own shell, which colour many such crystals, are missing. With Np, spin–orbit coupling could lower the edge by anything from almost nothing to about 1.2 eV, and no value from this spectrum is corrected for that. If p, d or f levels of Np form a band edge, spin–orbit coupling mixes them, which can brighten a weak or forbidden transition, though not one that parity forbids, and can shrink the spread between polarisations. r²SCAN misplaces the f levels of Np, so the transitions from or to them are unreliable.", "The remaining notes are on the crystal's structure and ground state.", "The magnetic order is undecided, since the lowest states are too close to rank with confidence."]}, "run_times": {"this_property": ["HSE06 single point with band energies, with its SCF unconverged, 2 runs (12 atoms, 48 k-points, bands at 3 k-points, spin-polarised): 61 to 85 s each on 16 vCPUs.", "PBEsol+U single point, 2 runs (12 atoms, 20 k-points, spin-polarised): 15 to 27 s each on 4 vCPUs (Intel Xeon).", "PBEsol+U search for the lowest filling of the orbitals (12 atoms, 20 k-points, spin-polarised, light settings): 2.4 min on 4 vCPUs (Intel Xeon).", "HSE06 single point with band energies (12 atoms, 48 k-points, bands at 3 k-points, spin-polarised): 7.5 min on 16 vCPUs (Intel Xeon).", "r²SCAN single point with independent-particle optics, 2 runs (12 atoms, 320 k-points, spin-polarised): 64 s (1 k-point for the optics, 41 empty bands) and 11 min (67 empty bands, k·p interpolation between the k-points) on 16 vCPUs (Intel Xeon).", "Together these used 6.2 vCPU-hours."]}}